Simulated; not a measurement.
{"defect": "interstitial H", "place": "9.4 Å into the Si₀.₇₅Ge₀.₂₅ from interface 2, strained Si₀.₇₅Ge₀.₂₅(110) under SiO₂", "stack": "SiO₂ on strained Si₀.₇₅Ge₀.₂₅(110)", "series": ["interstitial H beside site 64 in a stack of SiO₂ on Si(110), and in stacks of the same bonding, by the channel's share of Ge"], "model": "The clean cell has 231 atoms and is 10.9 × 11.5 Å in the plane. It repeats 19 Å of Si₀.₇₅Ge₀.₂₅ and 12 Å of amorphous SiO₂, with no vacuum. In the plane the Si₀.₇₅Ge₀.₂₅ has r²SCAN's lattice constant of Si (a = 5.444 Å). The alloy has its share of Ge in each plane, at random, but its atoms that bond to the film's anions are all Si, and so are those that bear H. Its band edges are those of a 16-atom cell, which in r²SCAN lay within 0.06 eV (about 10% of the gap) of the mean of six random 64-atom ones. The film is one small, fully bonded network of about 2.3 g/cm³, which stands in for the glass. The channel's atoms with one, two and three bonds to O number 10, 1 and 0 at interface 1, and 10, 0 and 0 at interface 2. The cell has the bonds of a model of SiO₂ on Si(110). That is one of 48 networks that were annealed by switching bonds under a model of springs, with six H atoms on chosen sorts of site. The learned potential PET-MAD relaxed the lowest, and r²SCAN chose among eight for a low energy, a clean gap, a small field in the channel and a usual density. The cell was aged until 47 anneals and pushes with PET-MAD proposed nothing that r²SCAN put 0.01 eV lower. r²SCAN then relaxed its atoms and its period. A real interface has many local structures, and this is only one.", "method": "Plane-wave PAW DFT in our DFT code, with waves that fade out about a cutoff of 510 eV and end at 561, the one k-point (¼, ¼, ¼) and 0.01 eV of Gaussian smearing. The meta-GGA r²SCAN and the screened hybrid HSE06 each relaxed all the atoms, at a fixed lattice. The learned potential PET-MAD, which knows no charge, relaxed 64 starts near this site and proposed 27 forms. Rough neutral single points, and then the relaxed states' orbitals, suggested which charges could be stable with the Fermi level between about -0.2 and 1.2 eV on HSE06's scale below. No charge past ±4 was tried, nor past ±2 in a cell that differs from the clean one only by an O atom or an added H. r²SCAN relaxed the likeliest forms, and some that were built by rule, with the charge +1, 0 or −1. In each charge that it held, it also relaxed any new form among the lowest two that another learned potential found from those forms and 32 or more distortions. That search had two rounds, whose starts and forms are counted together, repeats included. The second had more and other distortions, and handed up to twice as many forms to r²SCAN. Forms in which two of the alloy's own unlike atoms had changed places were dropped, and the lowest were relaxed again with those changed back. HSE06 relaxed the lowest of them and further starts, with the charge +1, 0 or −1. Each charge's lowest state was then solved again, in every functional, with a free spin and a search for lower electronic states. A charge counts only if it stays at the defect. Its periodic images are removed by this study's own solution of Komsa and Pasquarello's model, with a Gaussian charge and a fitted dipole between layers of calculated permittivity, lined up at the far atoms. As a check, HSE06 relaxed each state again in a cell of twice the area, without that search. A layer's band edges are calculated apart, in the same functional on a k-mesh, and lined up by the potential at its inner atoms. They are the bulk material's, and lack a thin layer's confinement, though a monolayer's are those of the lone sheet. A crystal's have r²SCAN's shift from spin–orbit coupling, which nothing else has, and a glass's lie in the tails of its bands. No energy has vibrations or temperature.", "known_errors": "Against 10 measured levels of dangling bonds at Si and SiC under SiO₂, HSE06 was 0.58 eV off on average (28% of the gap). That failed our check, as it did no better between like cases than predicting no change. On Si its +1/0 levels were on average 0.31 eV too low (28%), and its 0/−1 levels 0.13 eV too high (12%). On SiC those of a C adatom over a second-layer C, which may not be the measured centre, were 2.01 eV too high (62%). Against 46 measured levels of main-group defects in bulk crystals, placed in the middle of such stacks' channels, HSE06 gave a value for 43, and was 0.13 eV off on average (7% of the gap). That missed our marks, but beat predicting no change between like cases. Against 24 measured levels of transition metals placed likewise, HSE06 was 0.18 eV off on average (13% of the gap). That passed our check. Against 9 measured levels in insulators, which are less surely assigned, HSE06 gave a value for 7, and was 0.54 eV off on average (8% of the insulator's calculated gap), mostly too low. That missed our marks, but beat predicting no change between like cases. Against 36 measured valence offsets at insulators, HSE06 was 0.73 eV off on average (36% of their size), mostly too low. That missed our marks, but beat predicting no change between like cases. HSE06's isotropic hyperfine couplings were a median of 22% from 9 measured ones. That missed our marks, but beat predicting no change between like cases. A 4×4 k-mesh moved r²SCAN's formation energies of seven defects by up to 0.03 eV (about 1%) in a stack on Si that is 12 Å wide, and a Si vacancy's by 0.18 eV (about 5%) in one of 11 Å. The search for forms had one round unless the method says two, and it can miss a lower one, above all in a glass. After one round, a harder search put some charge over 0.1 eV lower in r²SCAN in 18 of 70 random defects, by 0.55 eV on average (19% of those formation energies) and up to 1.3. After two, a third round did so in 8 of 50 others, by 0.47 eV on average (23% of those formation energies) and up to 1.0. A state with fewer than two unpaired electrons had our DFT code's light search for lower electronic states, and its standard one lowered none of 180 such states. In 139 defects, VASP's r²SCAN levels on the same structures differed by 0.02 eV on average (0.8% of the first layer's HSE06 gap).", "notes": ["In charge −1 it lies 8.5 Å into the Si₀.₇₅Ge₀.₂₅ from interface 1, strained Si₀.₇₅Ge₀.₂₅(110) under SiO₂."], "conventions": "Edges, levels and orbitals count from each functional's own valence edge of Si₀.₇₅Ge₀.₂₅, where that layer comes nearest to the defect. A formation energy has the Fermi level there, and exchanges atoms with H₂ molecules. Atoms keep their numbers in the clean stack. The near atoms' places count from the defect's centre, with z across the layers. Each is at its periodic image nearest that, so a bond may cross the cell's edge. An IAO charge is an atom's charge in our DFT code's intrinsic atomic orbitals. A distortion includes any shift of whole layers against each other, which so small a cell can exaggerate.", "band_edges_eV": {"HSE06": {"Si₀.₇₅Ge₀.₂₅": {"valence": 0.0, "conduction": 0.9}, "amorphous SiO₂": {"valence": -3.85, "conduction": 3.62}}, "HISS": {"Si₀.₇₅Ge₀.₂₅": {"valence": 0.0, "conduction": 1.16}, "amorphous SiO₂": {"valence": -4.37, "conduction": 4.18}}, "TASK": {"Si₀.₇₅Ge₀.₂₅": {"valence": 0.0, "conduction": 0.82}, "amorphous SiO₂": {"valence": -3.62, "conduction": 4.88}}, "r²SCAN": {"Si₀.₇₅Ge₀.₂₅": {"valence": 0.0, "conduction": 0.55}, "amorphous SiO₂": {"valence": -3.24, "conduction": 3.12}}, "G₀W₀ from HSE06, in the bulk crystal, on HSE06's scale, with no like correction to the defect's levels": {"known_error": "G₀W₀'s edges aren't shown to be better than the hybrids'. It has no vertex terms or vibrations, its gap of Si is 1.41 eV, or 26% over the 1.12 measured at room temperature, and a start from r²SCAN made seven crystals' gaps 6 to 15% narrower.", "Si₀.₇₅Ge₀.₂₅": {"valence": -0.55, "conduction": 0.61}}}, "lowest held charges as the Fermi level rises through the gap of Si₀.₇₅Ge₀.₂₅": {"HSE06": ["+1", "−1"], "HISS": ["+1", "−1"], "TASK": ["+1", "−1"], "r²SCAN": ["+1", "−1"]}, "charge_transition_levels": [{"charges": "+1/0", "eV": {"HSE06": 0.73, "HISS": 0.97, "TASK": 0.52, "r²SCAN": 0.44}, "against Si₀.₇₅Ge₀.₂₅": {"in the gap": ["HSE06", "HISS", "TASK", "r²SCAN"]}, "in_HSE06": {"both_charges_can_be_the_lowest": false, "mass_weighted_distortion_angstrom_root_u": 1.6, "from the edges of Si₀.₇₅Ge₀.₂₅, eV": {"over_valence": 0.73, "under_conduction": 0.16}, "from the edges of amorphous SiO₂, eV": {"over_valence": 4.58, "under_conduction": 2.89}, "at the fixed atoms of charge +1": {"vertical_level_eV": 0.83, "relaxation_energy_eV": 0.09}, "at the fixed atoms of charge 0": {"vertical_level_eV": 0.65, "relaxation_energy_eV": 0.08}, "eV in a cell of twice the area": 0.72}}, {"charges": "+1/−1", "eV": {"HSE06": 0.51, "HISS": 0.77, "TASK": 0.37, "r²SCAN": 0.31}, "against Si₀.₇₅Ge₀.₂₅": {"in the gap": ["HSE06", "HISS", "TASK", "r²SCAN"]}, "in_HSE06": {"both_charges_can_be_the_lowest": true, "mass_weighted_distortion_angstrom_root_u": 5.9, "note": "The two charges differ in their bonds, so the distortion and any relaxation energy include that rebonding, which may have a barrier.", "from the edges of Si₀.₇₅Ge₀.₂₅, eV": {"over_valence": 0.51, "under_conduction": 0.39}, "from the edges of amorphous SiO₂, eV": {"over_valence": 4.36, "under_conduction": 3.11}, "eV in a cell of twice the area": 0.51}}, {"charges": "0/−1", "eV": {"HSE06": 0.29, "HISS": 0.56, "TASK": 0.22, "r²SCAN": 0.17}, "against Si₀.₇₅Ge₀.₂₅": {"in the gap": ["HSE06", "HISS", "TASK", "r²SCAN"]}, "in_HSE06": {"both_charges_can_be_the_lowest": false, "mass_weighted_distortion_angstrom_root_u": 6.6, "note": "The two charges differ in their bonds, so the distortion and any relaxation energy include that rebonding, which may have a barrier.", "from the edges of Si₀.₇₅Ge₀.₂₅, eV": {"over_valence": 0.29, "under_conduction": 0.61}, "from the edges of amorphous SiO₂, eV": {"over_valence": 4.14, "under_conduction": 3.34}, "at the fixed atoms of charge −1": {"vertical_level_eV": 0.01, "relaxation_energy_eV": 0.28}, "eV in a cell of twice the area": 0.31}}], "U = E(q+1) + E(q−1) − 2E(q), in eV, by q": {"0": {"HSE06": -0.45, "HISS": -0.41, "TASK": -0.3, "r²SCAN": -0.27}}, "charge_states": [{"charge": "+1", "formation_energy_eV": {"HSE06": 1.11, "HISS": 0.96, "r²SCAN": 1.28}, "in_HSE06": {"net_spin_moment_mu_B": 0, "atoms": [{"atom": "H232", "bonds_angstrom": {"Si53": 1.596, "Si64": 1.599}, "bond_angles_degrees": [156.9], "iao_charge": -0.12}, {"atom": "Si53", "bonds_angstrom": {"H232": 1.596, "Si54": 2.323, "Si50": 2.323, "Ge41": 2.382}, "bond_angles_degrees": [91.9, 104.8, 106.3, 115.4, 116.7, 116.9], "iao_charge": 0.24, "iao_charge_in_the_clean_stack": 0.02}, {"atom": "Si64", "bonds_angstrom": {"H232": 1.599, "Si80": 2.329, "Si71": 2.335, "Si61": 2.337}, "bond_angles_degrees": [96.3, 96.9, 112.6, 115.0, 115.7, 116.6], "iao_charge": 0.22, "iao_charge_in_the_clean_stack": 0.0}], "new_bonds_angstrom": {"Si53–H232": 1.6, "Si64–H232": 1.6}, "broken_bonds_angstrom": {"Si53–Si64": 3.13}, "largest_move_of_a_host_atom_angstrom": {"within 5 Å": 0.39, "beyond": 0.05}, "localised_orbitals": [{"eV": 0.8, "spin": "both", "filling": 0.0, "share_on_the_near_atoms": 0.53, "largest_shares": {"Si64": 0.14, "Si53": 0.14, "H232": 0.08, "Si61": 0.02}}], "included_correction_for_periodic_images_eV": 0.04, "near_atoms_angstrom": {"H232": [0.18, -0.01, -0.13], "Si53": [-0.98, 0.01, -1.22], "Si64": [0.82, 0.01, 1.34], "Si71": [2.06, 1.97, 1.08], "Si61": [2.04, -1.97, 1.11], "Si54": [-2.14, -1.98, -0.89], "Si50": [-2.16, 1.98, -0.89], "Ge41": [0.59, -0.01, -3.01], "Si80": [-0.79, 0.01, 3.02], "Si49": [3.34, 1.92, -0.9], "Ge52": [3.35, -1.91, -0.91], "Si43": [1.96, -1.95, -2.86], "Si59": [-0.72, -3.84, -0.88], "Ge37": [1.98, 1.98, -2.88], "Si70": [0.63, -3.84, 1.05], "Ge58": [-0.74, 3.89, -0.96], "Ge69": [0.66, 3.89, 1.04]}}, "change of HSE06's formation energy in a cell of twice the area, eV": 0.0, "higher_forms_without_the_electronic_search": {"r²SCAN": [{"eV_higher": 0.05, "net_spin_moment_mu_B": 0, "new_bonds_angstrom": {"Si64–H232": 1.58, "Si71–H232": 1.59}, "broken_bonds_angstrom": {"Si64–Si71": 3.13}}, {"eV_higher": 0.11, "net_spin_moment_mu_B": 0, "new_bonds_angstrom": {"Si80–H232": 1.58, "Si82–H232": 1.58}, "broken_bonds_angstrom": {"Si80–Si82": 3.1}}]}}, {"charge": "0", "formation_energy_eV": {"HSE06": 1.84, "HISS": 1.93, "r²SCAN": 1.73}, "in_HSE06": {"net_spin_moment_mu_B": 1, "atoms": [{"atom": "H232", "bonds_angstrom": {"Si53": 1.637, "Si64": 1.637}, "bond_angles_degrees": [173.3], "iao_charge": -0.1}, {"atom": "Si53", "bonds_angstrom": {"H232": 1.637, "Si54": 2.304, "Si50": 2.305, "Ge41": 2.356}, "bond_angles_degrees": [98.4, 100.8, 101.4, 116.0, 117.2, 117.6], "iao_charge": 0.08, "iao_charge_in_the_clean_stack": 0.02}, {"atom": "Si64", "bonds_angstrom": {"H232": 1.637, "Si71": 2.31, "Si61": 2.312, "Si80": 2.314}, "bond_angles_degrees": [99.9, 99.9, 103.8, 116.0, 116.1, 116.9], "iao_charge": 0.05, "iao_charge_in_the_clean_stack": 0.0}], "new_bonds_angstrom": {"Si53–H232": 1.64, "Si64–H232": 1.64}, "broken_bonds_angstrom": {"Si53–Si64": 3.27}, "largest_move_of_a_host_atom_angstrom": {"within 5 Å": 0.46, "beyond": 0.1}, "hirshfeld_spins": {"Si64": 0.2, "Si53": 0.2}, "hyperfine_couplings_MHz": [{"atom": "Si53", "isotope": "Si-29", "isotropic": -141.5, "principal_values": [-206.1, -109.3, -109.2]}, {"atom": "Si64", "isotope": "Si-29", "isotropic": -134.8, "principal_values": [-200.3, -102.2, -102.0]}, {"atom": "H232", "isotope": "H-1", "isotropic": -60.0, "principal_values": [-75.2, -75.2, -29.6]}, {"atom": "Si71", "isotope": "Si-29", "isotropic": 7.7, "principal_values": [7.2, 7.3, 8.6]}], "localised_orbitals": [{"eV": 0.68, "spin": "up", "filling": 1.0, "share_on_the_near_atoms": 0.59, "largest_shares": {"Si64": 0.16, "Si53": 0.16, "H232": 0.09}}], "included_correction_for_periodic_images_eV": 0.0, "near_atoms_angstrom": {"H232": [0.0, 0.0, 0.0], "Si53": [-1.03, 0.0, -1.28], "Si64": [0.87, 0.01, 1.39], "Si71": [2.08, 1.96, 1.09], "Si61": [2.05, -1.96, 1.12], "Ge41": [0.57, -0.01, -3.0], "Si54": [-2.16, -1.97, -0.93], "Si50": [-2.18, 1.97, -0.93], "Si80": [-0.74, 0.01, 3.05], "Si49": [3.34, 1.92, -0.89], "Ge52": [3.35, -1.91, -0.9], "Si43": [1.95, -1.94, -2.86], "Si59": [-0.73, -3.83, -0.87], "Ge37": [1.97, 1.97, -2.87], "Si70": [0.64, -3.83, 1.05], "Ge58": [-0.76, 3.88, -0.95], "Ge69": [0.67, 3.88, 1.03]}}, "change of HSE06's formation energy in a cell of twice the area, eV": -0.01, "higher_forms_without_the_electronic_search": {"HSE06": [{"eV_higher": 0.1, "net_spin_moment_mu_B": 1, "new_bonds_angstrom": {"Si80–H232": 1.64}}], "r²SCAN": [{"eV_higher": 0.04, "net_spin_moment_mu_B": 1, "new_bonds_angstrom": {"Si64–H232": 1.67, "Si80–H232": 1.6}, "broken_bonds_angstrom": {"Si64–Si80": 3.27}}, {"eV_higher": 0.11, "net_spin_moment_mu_B": 1, "new_bonds_angstrom": {"Si64–H232": 1.63, "Si71–H232": 1.61}, "broken_bonds_angstrom": {"Si64–Si71": 3.24}}, {"eV_higher": 0.15, "net_spin_moment_mu_B": 1, "new_bonds_angstrom": {"Si80–H232": 1.63}}, {"eV_higher": 0.24, "net_spin_moment_mu_B": 1, "new_bonds_angstrom": {"Si82–H232": 1.65}}]}}, {"charge": "−1", "formation_energy_eV": {"HSE06": 2.13, "HISS": 2.49, "r²SCAN": 1.89}, "in_HSE06": {"net_spin_moment_mu_B": 0, "atoms": [{"atom": "H232", "bonds_angstrom": {"Si80": 1.633}, "iao_charge": -0.22}], "new_bonds_angstrom": {"Si80–H232": 1.63}, "largest_move_of_a_host_atom_angstrom": {"within 5 Å": 0.43, "beyond": 0.07}, "included_correction_for_periodic_images_eV": 0.03, "near_atoms_angstrom": {"Si53": [-0.75, 0.01, -0.86], "Si64": [0.71, 0.01, 0.98], "H232": [-1.89, 0.0, 1.23], "Si80": [-0.98, 0.01, 2.58], "Ge41": [0.56, -0.01, -2.87], "Si54": [-2.09, -1.92, -0.86], "Si50": [-2.1, 1.92, -0.85], "Si61": [2.02, -1.92, 1.07], "Si71": [2.04, 1.92, 1.04], "Si43": [1.97, -1.93, -2.85], "Si49": [3.36, 1.94, -0.9], "Ge52": [3.37, -1.92, -0.91], "Si59": [-0.73, -3.83, -0.87], "Ge37": [1.98, 1.96, -2.87], "Si70": [0.64, -3.82, 1.05], "Ge69": [0.67, 3.87, 1.03], "Ge58": [-0.76, 3.88, -0.94]}}, "change of HSE06's formation energy in a cell of twice the area, eV": 0.01, "higher_forms_without_the_electronic_search": {"r²SCAN": [{"eV_higher": 0.14, "net_spin_moment_mu_B": 0, "new_bonds_angstrom": {"Si64–H232": 1.65}}, {"eV_higher": 0.19, "net_spin_moment_mu_B": 0, "new_bonds_angstrom": {"Si82–H232": 1.65}}]}}], "agreement_of_the_functionals": {"formation_energies_of_one_sign": "3 of 3"}, "run_times": ["r²SCAN relaxation in our DFT code, 30 runs (231 to 232 atoms): 51 to 809 s each on 16 vCPUs (AMD EPYC, AMD EPYC 9755, AMD EPYC 9R45, Intel Xeon, Intel Xeon 6975P-C).", "search of the defect's forms with the learned potential PET-MAD, 2 runs (232 atoms): 250 to 256 s each on 16 vCPUs (AMD EPYC, Intel Xeon).", "r²SCAN single point with a search for lower states in our DFT code, 4 runs (231 to 232 atoms): 151 to 351 s each on 16 vCPUs (AMD EPYC, Intel Xeon).", "r²SCAN rough single points on the proposed forms in our DFT code, 8 runs (232 atoms): 22 to 135 s each on 16 vCPUs (AMD EPYC, Intel Xeon).", "relaxations with a learned potential, and not DFT, 6 runs (232 atoms): 6 to 14 s each on one shared H100.", "HSE06 relaxation in our DFT code, 7 runs (231 to 232 atoms): 224 to 1,025 s each on 16 vCPUs (AMD EPYC, Intel Xeon).", "HSE06 single point with a search for lower states in our DFT code (231 atoms): 31 s on one H200.", "HSE06 single point with a search for lower states in our DFT code, 4 runs (232 atoms): 601 to 760 s each on 32 vCPUs (AMD EPYC, Intel Xeon).", "HSE06 relaxation in our DFT code, 5 runs (232 to 463 atoms): 26 to 70 s each on one H100.", "HSE06 single point with a search for lower states in our DFT code, 4 runs (232 atoms): 33 to 40 s each on one H100.", "HISS single point with a search for lower states in our DFT code, 2 runs (232 atoms): 48 to 51 s each on one H100.", "HISS single point with a search for lower states in our DFT code (231 atoms): 48 s on one H200.", "HISS single point with a search for lower states in our DFT code (232 atoms): 565 s on 32 vCPUs (AMD EPYC).", "TASK single point with a search for lower states in our DFT code, 2 runs (232 atoms): 14 to 16 s each on one H100.", "TASK single point with a search for lower states in our DFT code, 2 runs (231 to 232 atoms): 124 to 468 s each on 16 vCPUs (AMD EPYC, Intel Xeon).", "HSE06 relaxation in our DFT code (462 atoms): 39 s on one H200."]}